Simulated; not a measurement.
{"formula": "MnOF3", "space_group": "C2/c", "property": "lattice thermal conductivity", "of": {"temperature_K": 300}, "method": {"name": "harmonic phonons by finite displacements in r²SCAN+U+rVV10", "program": "Our DFT code for the forces and phonopy 4.13 for the interpolation, with our own scripts for the force constants and sums", "known_error": "In our tests of r²SCAN, 11 of 136 crystals with a measured structure had an imaginary mode, and in 7 crystals whose lowest mode was at 20i to 73i cm⁻¹, VASP's lay within 9 cm⁻¹ of it."}, "notes": ["The remaining notes are on the crystal's structure and ground state.", "In our tests on five chlorides and bromides, the gap in r²SCAN with a U was up to 1.5 eV too narrow. We have tested no fluoride, whose gap may be several eV too narrow.", "r²SCAN+U+rVV10 can choose the wrong magnetic order, or give one to a crystal that really has none."], "caution": "Some of these results are doubtful; see the notes after them.", "values": {"conductivity_W_per_m_K": null}, "structure": {"cell": {"a": 7.679, "b": 12.746, "c": 5.547, "beta": 98.06}, "sites": [["Mn", "4e", 0, 0.1628, 0.25], ["Mn", "4e", 0, 0.8117, 0.25], ["O", "8f", 0.0745, 0.4903, 0.0435], ["F", "8f", 0.0656, 0.2783, 0.5179], ["F", "8f", 0.099, 0.0889, 0.5623], ["F", "8f", 0.1947, 0.1614, 0.103]], "relaxed_in": "r²SCAN+U+rVV10 (U = 1.7 eV on Mn)", "starting_structure": "a calculated one from the Alexandria database"}, "ground_state": {"method": "r²SCAN+U+rVV10", "program": "our DFT code", "energy_above_hull_meV_per_atom": 152, "magnetic_order": "antiferromagnetic", "kind_of_order_is_decided_in_this_method": false}, "notes_on_the_results": {"notes": ["No conductivity was calculated, since the Boltzmann equation needs every phonon to be real.", "There are imaginary modes at 3 of the 6 wavevectors that were calculated. The lowest calculated mode is 70i cm⁻¹ at Γ. It has 69% of its kinetic energy on F and 31% on Mn. F moves furthest. So the crystal would distort at 0 K, unless zero-point motion prevents it. Heat can make such a structure stable, which harmonic phonons can't show.", "The remaining notes are on the crystal's structure and ground state.", "The crystal holds O₂ or O₃ units that are hardly reduced. They gain from oxygen's fitted energy without having reacted, so it looks more stable than it is.", "The magnetic order is undecided, since the lowest states are too close to rank with confidence."]}, "run_times": {"this_property": ["Our DFT code, r²SCAN+U+rVV10 single point, 141 runs (spin-polarised): from 42 s (40 atoms, 96 k-points) to 3.0 min (80 atoms, 48 k-points) on 16 vCPUs, summing to 4.6 h.", "Our DFT code, PBEsol+U single point, 3 runs (40 atoms, spin-polarised): from 10 s (24 k-points) to 34 s (64 k-points) on 16 vCPUs (AMD EPYC), summing to 55 s.", "Our DFT code, PBEsol+U search for the lowest filling of the orbitals (40 atoms, 6 k-points, spin-polarised, light settings): 59 s on 4 vCPUs (AMD EPYC).", "Our DFT code, PBEsol+U relaxation, unconverged (40 atoms, 40 k-points, spin-polarised, 30 steps): 3.3 min on 16 vCPUs (AMD EPYC).", "Our DFT code, PBEsol+U relaxation, 2 runs (40 atoms, spin-polarised, 2 steps): 23 s (36 k-points) and 46 s (48 k-points) on 16 vCPUs (AMD EPYC).", "Our DFT code, PBEsol+U single point with band energies, 2 runs (40 atoms, 48 k-points, spin-polarised): 52 s (bands at 25 k-points) and 1.7 min (bands at 93 k-points) on 16 vCPUs (AMD EPYC).", "phonopy, phonon spectrum and thermal properties from given force constants (20 atoms): 2 s on 4 vCPUs (Intel Xeon).", "phonopy, phonon density of states from given force constants (20 atoms): 2 s on 4 vCPUs (Intel Xeon).", "Together these used 75 vCPU-hours."]}}